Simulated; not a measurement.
{"series": "on α-cristobalite SiO₂(101) with 4.9 single silanols per nm²: first AlL₃ binds at O–H and loses L as HL; and in this step an H atom takes the grafted group's L, as HL", "what_changes": "the ligand L", "about": "These values are gathered from the members' own records, and the series may have further members that aren't given here. A pair of members is compared in the methods that have both. The methods disagree on it if two put it in opposite orders, each by more than any stated margin, and it's otherwise too close to tell if one is within that margin. Signs are counted likewise. A percentage is null where the mean size is within the margin. Agreement between methods doesn't show that they're right.", "quantities": [{"quantity": "the barrier from the lowest earlier minimum on the surface to the saddle, in eV", "methods_and_checks": ["Plane-wave PAW DFT on slabs in VASP 6.6.1, with no zero-point terms. A learned potential proposed the structures, r²SCAN+rVV10 converged them, and any other method is a single point on those. This sort of step hasn't been checked against measurements. Where 17 of our saddles' energies from the gas were set against experiments, mostly for small molecules on silicon and metals, r²SCAN+rVV10 was off by 0.38 eV on average (70% of their mean size), and too low in 16. On the same structures the error was 0.30 eV (55%) in rev-vdW-DF2, 0.28 eV (51%) in RPBE. These checks, and any counts of repeated searches, are from calculations in our DFT code, another code. On our DFT code's structures for 81 cases, VASP's barriers and energies differed from that code's by a mean 0.016 eV in r²SCAN+rVV10 (1.4% of their mean size), by 0.009 eV or less in HSE06-D3(BJ) and RPBE (under 1%), and by 0.031 eV in rev-vdW-DF2 (3%). In the 38 quickest of 64 cases that were repeated whole, r²SCAN+rVV10's values differed by a median 0.013 eV (1%). But three of those searches ended with another path or site, and had values up to fourfold, or 1.5 eV, apart. RPBE has no dispersion term, so can put a state that dispersion binds, as it does a large adsorbed molecule, far too high. The methods' agreement is therefore also counted without it."], "members": [{"member": "Br", "note": "Its radical was aimed by rule, with no wider search.", "r²SCAN+rVV10": 0.71, "HSE06-D3(BJ)": 0.68, "rev-vdW-DF2": 0.45, "RPBE": 0.38}, {"member": "Et", "r²SCAN+rVV10": 0.83, "HSE06-D3(BJ)": 0.85, "rev-vdW-DF2": 0.67, "RPBE": 0.69}, {"member": "iBu", "note": "Its own record lists a doubt. Its radical was aimed by rule.", "r²SCAN+rVV10": 0.68, "HSE06-D3(BJ)": 0.7, "rev-vdW-DF2": 0.54, "RPBE": 0.52}], "agreement": {"margin": 0.03, "all methods but RPBE": {"on_each_member's_sign": {"agree": 3, "disagree": 0}, "on_each_pair's_order": {"agree": 2, "disagree": 0, "too_close_to_tell": 1}}, "all methods": {"on_each_member's_sign": {"agree": 3, "disagree": 0}, "on_each_pair's_order": {"agree": 2, "disagree": 0, "too_close_to_tell": 1}}, "HSE06-D3(BJ) against r²SCAN+rVV10": {"on_each_member's_sign": {"agree": 3, "disagree": 0}, "on_each_pair's_order": {"agree": 2, "disagree": 0, "too_close_to_tell": 1}, "mean_difference": 0.00333, "mean_absolute_difference_as_percent_of_the_mean_size": 3.2, "mean_absolute_difference_in_changes_between_members_as_percent_of_their_mean_size": 33.3}, "rev-vdW-DF2 against r²SCAN+rVV10": {"on_each_member's_sign": {"agree": 3, "disagree": 0}, "on_each_pair's_order": {"agree": 2, "disagree": 0, "too_close_to_tell": 1}, "mean_difference": -0.187, "mean_absolute_difference_as_percent_of_the_mean_size": 25.2, "mean_absolute_difference_in_changes_between_members_as_percent_of_their_mean_size": 80.0}, "RPBE against r²SCAN+rVV10": {"on_each_member's_sign": {"agree": 3, "disagree": 0}, "on_each_pair's_order": {"agree": 2, "disagree": 0, "too_close_to_tell": 1}, "mean_difference": -0.21, "mean_absolute_difference_as_percent_of_the_mean_size": 28.4, "mean_absolute_difference_in_changes_between_members_as_percent_of_their_mean_size": 126.7}}}, {"quantity": "the largest rise on the whole way from the reactants to the products, any desorption included, in eV", "methods_and_checks": ["Plane-wave PAW DFT on slabs in VASP 6.6.1, with no zero-point terms. A learned potential proposed the structures, r²SCAN+rVV10 converged them, and any other method is a single point on those. This sort of step hasn't been checked against measurements. Where 17 of our saddles' energies from the gas were set against experiments, mostly for small molecules on silicon and metals, r²SCAN+rVV10 was off by 0.38 eV on average (70% of their mean size), and too low in 16. On the same structures the error was 0.30 eV (55%) in rev-vdW-DF2, 0.28 eV (51%) in RPBE. These checks, and any counts of repeated searches, are from calculations in our DFT code, another code. On our DFT code's structures for 81 cases, VASP's barriers and energies differed from that code's by a mean 0.016 eV in r²SCAN+rVV10 (1.4% of their mean size), by 0.009 eV or less in HSE06-D3(BJ) and RPBE (under 1%), and by 0.031 eV in rev-vdW-DF2 (3%). In the 38 quickest of 64 cases that were repeated whole, r²SCAN+rVV10's values differed by a median 0.013 eV (1%). But three of those searches ended with another path or site, and had values up to fourfold, or 1.5 eV, apart. RPBE has no dispersion term, so can put a state that dispersion binds, as it does a large adsorbed molecule, far too high. The methods' agreement is therefore also counted without it."], "members": [{"member": "Br", "note": "Its radical was aimed by rule, with no wider search.", "r²SCAN+rVV10": 1.0, "HSE06-D3(BJ)": 0.96, "rev-vdW-DF2": 0.73, "RPBE": 0.47}, {"member": "Et", "r²SCAN+rVV10": 0.83, "HSE06-D3(BJ)": 0.9, "rev-vdW-DF2": 0.67, "RPBE": 0.75}, {"member": "iBu", "note": "Its own record lists a doubt. Its radical was aimed by rule.", "r²SCAN+rVV10": 0.68, "HSE06-D3(BJ)": 0.75, "rev-vdW-DF2": 0.54, "RPBE": 0.6}], "agreement": {"margin": 0.03, "all methods but RPBE": {"on_each_member's_sign": {"agree": 3, "disagree": 0}, "on_each_pair's_order": {"agree": 3, "disagree": 0}}, "all methods": {"on_each_member's_sign": {"agree": 3, "disagree": 0}, "on_each_pair's_order": {"agree": 1, "disagree": 2}}, "HSE06-D3(BJ) against r²SCAN+rVV10": {"on_each_member's_sign": {"agree": 3, "disagree": 0}, "on_each_pair's_order": {"agree": 3, "disagree": 0}, "mean_difference": 0.0333, "mean_absolute_difference_as_percent_of_the_mean_size": 7.2, "mean_absolute_difference_in_changes_between_members_as_percent_of_their_mean_size": 34.4}, "rev-vdW-DF2 against r²SCAN+rVV10": {"on_each_member's_sign": {"agree": 3, "disagree": 0}, "on_each_pair's_order": {"agree": 3, "disagree": 0}, "mean_difference": -0.19, "mean_absolute_difference_as_percent_of_the_mean_size": 22.7, "mean_absolute_difference_in_changes_between_members_as_percent_of_their_mean_size": 40.6}, "RPBE against r²SCAN+rVV10": {"on_each_member's_sign": {"agree": 3, "disagree": 0}, "on_each_pair's_order": {"agree": 1, "disagree": 2}, "mean_difference": -0.23, "mean_absolute_difference_as_percent_of_the_mean_size": 27.5, "mean_absolute_difference_in_changes_between_members_as_percent_of_their_mean_size": 140.6}}}, {"quantity": "the saddle's energy from the gas, in eV", "methods_and_checks": ["Plane-wave PAW DFT on slabs in VASP 6.6.1, with no zero-point terms. A learned potential proposed the structures, r²SCAN+rVV10 converged them, and any other method is a single point on those. This sort of step hasn't been checked against measurements. Where 17 of our saddles' energies from the gas were set against experiments, mostly for small molecules on silicon and metals, r²SCAN+rVV10 was off by 0.38 eV on average (70% of their mean size), and too low in 16. On the same structures the error was 0.30 eV (55%) in rev-vdW-DF2, 0.28 eV (51%) in RPBE. These checks, and any counts of repeated searches, are from calculations in our DFT code, another code. On our DFT code's structures for 81 cases, VASP's barriers and energies differed from that code's by a mean 0.016 eV in r²SCAN+rVV10 (1.4% of their mean size), by 0.009 eV or less in HSE06-D3(BJ) and RPBE (under 1%), and by 0.031 eV in rev-vdW-DF2 (3%). In the 38 quickest of 64 cases that were repeated whole, r²SCAN+rVV10's values differed by a median 0.013 eV (1%). But three of those searches ended with another path or site, and had values up to fourfold, or 1.5 eV, apart. RPBE has no dispersion term, so can put a state that dispersion binds, as it does a large adsorbed molecule, far too high. The methods' agreement is therefore also counted without it."], "members": [{"member": "Br", "note": "Its radical was aimed by rule, with no wider search.", "r²SCAN+rVV10": 0.6, "HSE06-D3(BJ)": 0.67, "rev-vdW-DF2": 0.34, "RPBE": 0.47}, {"member": "Et", "r²SCAN+rVV10": 0.77, "HSE06-D3(BJ)": 0.9, "rev-vdW-DF2": 0.61, "RPBE": 0.75}, {"member": "iBu", "note": "Its own record lists a doubt. Its radical was aimed by rule.", "r²SCAN+rVV10": 0.58, "HSE06-D3(BJ)": 0.75, "rev-vdW-DF2": 0.43, "RPBE": 0.6}], "agreement": {"margin": 0.03, "all methods but RPBE": {"on_each_member's_sign": {"agree": 3, "disagree": 0}, "on_each_pair's_order": {"agree": 2, "disagree": 0, "too_close_to_tell": 1}}, "all methods": {"on_each_member's_sign": {"agree": 3, "disagree": 0}, "on_each_pair's_order": {"agree": 2, "disagree": 0, "too_close_to_tell": 1}}, "HSE06-D3(BJ) against r²SCAN+rVV10": {"on_each_member's_sign": {"agree": 3, "disagree": 0}, "on_each_pair's_order": {"agree": 2, "disagree": 0, "too_close_to_tell": 1}, "mean_difference": 0.123, "mean_absolute_difference_as_percent_of_the_mean_size": 19.0, "mean_absolute_difference_in_changes_between_members_as_percent_of_their_mean_size": 52.6}, "rev-vdW-DF2 against r²SCAN+rVV10": {"on_each_member's_sign": {"agree": 3, "disagree": 0}, "on_each_pair's_order": {"agree": 2, "disagree": 0, "too_close_to_tell": 1}, "mean_difference": -0.19, "mean_absolute_difference_as_percent_of_the_mean_size": 29.2, "mean_absolute_difference_in_changes_between_members_as_percent_of_their_mean_size": 57.9}, "RPBE against r²SCAN+rVV10": {"on_each_member's_sign": {"agree": 3, "disagree": 0}, "on_each_pair's_order": {"agree": 2, "disagree": 0, "too_close_to_tell": 1}, "mean_difference": -0.0433, "mean_absolute_difference_as_percent_of_the_mean_size": 8.7, "mean_absolute_difference_in_changes_between_members_as_percent_of_their_mean_size": 78.9}}}, {"quantity": "the adsorption energy, in eV", "methods_and_checks": ["Plane-wave PAW DFT on slabs in VASP 6.6.1, with no zero-point terms. A learned potential proposed the structures, r²SCAN+rVV10 converged them, and any other method is a single point on those. This sort of step hasn't been checked against measurements. Where 17 of our saddles' energies from the gas were set against experiments, mostly for small molecules on silicon and metals, r²SCAN+rVV10 was off by 0.38 eV on average (70% of their mean size), and too low in 16. On the same structures the error was 0.30 eV (55%) in rev-vdW-DF2, 0.28 eV (51%) in RPBE. These checks, and any counts of repeated searches, are from calculations in our DFT code, another code. On our DFT code's structures for 81 cases, VASP's barriers and energies differed from that code's by a mean 0.016 eV in r²SCAN+rVV10 (1.4% of their mean size), by 0.009 eV or less in HSE06-D3(BJ) and RPBE (under 1%), and by 0.031 eV in rev-vdW-DF2 (3%). In the 38 quickest of 64 cases that were repeated whole, r²SCAN+rVV10's values differed by a median 0.013 eV (1%). But three of those searches ended with another path or site, and had values up to fourfold, or 1.5 eV, apart. RPBE has no dispersion term, so can put a state that dispersion binds, as it does a large adsorbed molecule, far too high. The methods' agreement is therefore also counted without it."], "members": [{"member": "Br", "note": "Its radical was aimed by rule, with no wider search.", "r²SCAN+rVV10": -0.1, "HSE06-D3(BJ)": -0.02, "rev-vdW-DF2": -0.11, "RPBE": 0.09}, {"member": "Et", "r²SCAN+rVV10": -0.06, "HSE06-D3(BJ)": 0.06, "rev-vdW-DF2": -0.07, "RPBE": 0.06}, {"member": "iBu", "note": "Its own record lists a doubt. Its radical was aimed by rule.", "r²SCAN+rVV10": -0.1, "HSE06-D3(BJ)": 0.04, "rev-vdW-DF2": -0.11, "RPBE": 0.07}], "agreement": {"margin": 0.03, "all methods but RPBE": {"on_each_member's_sign": {"agree": 0, "disagree": 2, "too_close_to_tell": 1}, "on_each_pair's_order": {"agree": 1, "disagree": 0, "too_close_to_tell": 2}}, "all methods": {"on_each_member's_sign": {"agree": 0, "disagree": 3}, "on_each_pair's_order": {"agree": 0, "disagree": 0, "too_close_to_tell": 3}}, "HSE06-D3(BJ) against r²SCAN+rVV10": {"on_each_member's_sign": {"agree": 0, "disagree": 2, "too_close_to_tell": 1}, "on_each_pair's_order": {"agree": 1, "disagree": 0, "too_close_to_tell": 2}, "mean_difference": 0.113, "mean_absolute_difference_as_percent_of_the_mean_size": 130.8, "mean_absolute_difference_in_changes_between_members_as_percent_of_their_mean_size": null}, "rev-vdW-DF2 against r²SCAN+rVV10": {"on_each_member's_sign": {"agree": 3, "disagree": 0}, "on_each_pair's_order": {"agree": 2, "disagree": 0, "too_close_to_tell": 1}, "mean_difference": -0.01, "mean_absolute_difference_as_percent_of_the_mean_size": 11.5, "mean_absolute_difference_in_changes_between_members_as_percent_of_their_mean_size": null}, "RPBE against r²SCAN+rVV10": {"on_each_member's_sign": {"agree": 0, "disagree": 3}, "on_each_pair's_order": {"agree": 0, "disagree": 0, "too_close_to_tell": 3}, "mean_difference": 0.16, "mean_absolute_difference_as_percent_of_the_mean_size": 184.6, "mean_absolute_difference_in_changes_between_members_as_percent_of_their_mean_size": null}}}, {"quantity": "the reaction energy, in eV", "methods_and_checks": ["Plane-wave PAW DFT on slabs in VASP 6.6.1, with no zero-point terms. A learned potential proposed the structures, r²SCAN+rVV10 converged them, and any other method is a single point on those. This sort of step hasn't been checked against measurements. Where 17 of our saddles' energies from the gas were set against experiments, mostly for small molecules on silicon and metals, r²SCAN+rVV10 was off by 0.38 eV on average (70% of their mean size), and too low in 16. On the same structures the error was 0.30 eV (55%) in rev-vdW-DF2, 0.28 eV (51%) in RPBE. These checks, and any counts of repeated searches, are from calculations in our DFT code, another code. On our DFT code's structures for 81 cases, VASP's barriers and energies differed from that code's by a mean 0.016 eV in r²SCAN+rVV10 (1.4% of their mean size), by 0.009 eV or less in HSE06-D3(BJ) and RPBE (under 1%), and by 0.031 eV in rev-vdW-DF2 (3%). In the 38 quickest of 64 cases that were repeated whole, r²SCAN+rVV10's values differed by a median 0.013 eV (1%). But three of those searches ended with another path or site, and had values up to fourfold, or 1.5 eV, apart. RPBE has no dispersion term, so can put a state that dispersion binds, as it does a large adsorbed molecule, far too high. The methods' agreement is therefore also counted without it."], "members": [{"member": "Br", "note": "Its radical was aimed by rule, with no wider search.", "r²SCAN+rVV10": 0.89, "HSE06-D3(BJ)": 0.94, "rev-vdW-DF2": 0.63, "RPBE": 0.44}, {"member": "Et", "r²SCAN+rVV10": -1.01, "HSE06-D3(BJ)": -0.95, "rev-vdW-DF2": -1.16, "RPBE": -1.48}, {"member": "iBu", "note": "Its own record lists a doubt. Its radical was aimed by rule.", "r²SCAN+rVV10": -0.88, "HSE06-D3(BJ)": -0.8, "rev-vdW-DF2": -1.01, "RPBE": -1.58}], "agreement": {"margin": 0.03, "all methods but RPBE": {"on_each_member's_sign": {"agree": 3, "disagree": 0}, "on_each_pair's_order": {"agree": 3, "disagree": 0}}, "all methods": {"on_each_member's_sign": {"agree": 3, "disagree": 0}, "on_each_pair's_order": {"agree": 2, "disagree": 1}}, "HSE06-D3(BJ) against r²SCAN+rVV10": {"on_each_member's_sign": {"agree": 3, "disagree": 0}, "on_each_pair's_order": {"agree": 3, "disagree": 0}, "mean_difference": 0.0633, "mean_absolute_difference_as_percent_of_the_mean_size": 6.8, "mean_absolute_difference_in_changes_between_members_as_percent_of_their_mean_size": 1.6}, "rev-vdW-DF2 against r²SCAN+rVV10": {"on_each_member's_sign": {"agree": 3, "disagree": 0}, "on_each_pair's_order": {"agree": 3, "disagree": 0}, "mean_difference": -0.18, "mean_absolute_difference_as_percent_of_the_mean_size": 19.4, "mean_absolute_difference_in_changes_between_members_as_percent_of_their_mean_size": 6.8}, "RPBE against r²SCAN+rVV10": {"on_each_member's_sign": {"agree": 3, "disagree": 0}, "on_each_pair's_order": {"agree": 2, "disagree": 1}, "mean_difference": -0.54, "mean_absolute_difference_as_percent_of_the_mean_size": 58.3, "mean_absolute_difference_in_changes_between_members_as_percent_of_their_mean_size": 13.2}}}]}